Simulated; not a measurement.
{"material": "amorphous SiO₂/largely crystalline HfO₂ with an oxide layer of 50% Mg and 50% Po, at 10.9×10¹⁴ cations/cm²", "family": "thinner and thicker dipole layers between amorphous silica and largely crystalline hafnia", "design": {"dopant": "Mg", "codopant": "Po", "share": 50, "cations": 12}, "added_cations_1e14_per_cm2": {"Mg": 5.44, "Po": 5.44}, "method": "Learned potentials made this structure. NEP89 quenched the two films, and PET-MAD relaxed them, and then, with every mass set to 25 u, melted the middle of the stack at 5000 K, held it at 3200 K for 4.5 ps, cooled it to 1400 K in 9 ps and then to 100 K, and relaxed it. r²SCAN at 500 eV (PAW, Γ point, dipole correction) then relaxed it for up to 12 steps, towards 0.12 eV/Å. Atoms tagged 0 stayed where the potentials put them, and those tagged 2 moved as one body. The undoped stacks' and crystalline oxides' values were calculated beforehand in the DFT code, with the same PAW files. A threshold shift is the vacuum step of a blank, which is the same stack with a layer of HfO₂, less this stack's. The blank's layer has as many cations as this one. What HSE06 adds to the blank is taken from a blank with eight. No cell was tested for whether bonds still join the silica to the hafnia.", "check_against_measurements": "At this dose the method failed its check. With La, Al and Y, mean shifts from the blank were 0.37 V off, where predicting no shift gives 0.29, though the three came out in the measured order. From the stack with no layer, which wasn't the check's zero, they were 0.20 V off. The measured values were interpolated or scaled from other doses, and the other elements and quantities are unchecked at this one. Measured with Mg alone, in other stacks: −0.2 V (Ritzenthaler et al., ICICDT 2015) and −0.5 V (Sato et al., VLSI Symposium 2008), both at unknown doses. No measured shift was compared for Po.", "limits": "There is no silicon channel, gate metal or fixed charge, and the layer was put at the interface by hand. The potentials have no explicit long-range electrostatics. PET-MAD's energies favour large dipoles more than r²SCAN's do, so it probably exaggerates differences between layers. The slab's free faces can set its gap. The melt's height is fixed by an assumed volume for each oxide, which the added thickness mostly repeats.", "note": "This is one small glass. Its step scatters from glass to glass by 0.6 to 1.2 V, depending on the layer, so only the mean of many is a prediction. A state's shares are as the DFT code divides it among the atoms, and another division would give other shares.", "zero_of_the_shifts": "The blank only adds HfO₂ to HfO₂, which should shift nothing, yet its vacuum step lies 0.41 ± 0.05 V from that of the stack with no layer, for an unknown cause. So the zero of these shifts is unsure by about that much, and those from the blank were mostly more negative than the measured ones.", "threshold_shift_of_all_cells_V": {"mean": -0.661, "standard_error": 0.072, "cells": 127, "mean_from_the_stack_with_no_layer": -0.252}, "r2SCAN": {"vacuum_step_hafnia_less_silica_eV": -0.539, "slab_gap_eV": 2.465, "highest_filled_state_shares": {"Si": 0.0, "O": 0.93, "Hf": 0.03, "Mg": 0.01, "Po": 0.03}, "lowest_empty_state_shares": {"Si": 0.04, "O": 0.47, "Hf": 0.0, "Mg": 0.0, "Po": 0.49}, "threshold_shift_V": -1.432, "largest_force_left_eV_per_angstrom": 0.371, "dopants": {"Mg": {"effective_coordination_number": 4.56, "oxygen_bond_angstrom": 2.052, "share_of_its_oxygens_on_Si": 0.27, "share_of_its_oxygens_on_Hf": 0.64}, "Po": {"effective_coordination_number": 3.98, "oxygen_bond_angstrom": 2.12, "share_of_its_oxygens_on_Si": 0.4, "share_of_its_oxygens_on_Hf": 0.3}}, "Si_O_Si_bridges": 41, "oxygens_on_one_Si": 14, "O_O_bonds": 0}, "structure_from_the_learned_potentials": {"cell_angstrom": [10.5, 10.5, 30.0], "elements": "Si O Si O O Si Si O Si O O O O Si O Si O O O O Si O Si O O Si Si Si O O O O Si O O Si O O O Si O O O Si O Si O O O O O O O Si Si O O O O O O O Si Si Si O Si O O Si O O O Hf O O O Hf Hf O Hf O O O O O O O O O O Hf O O O Hf O O O Hf O O O O O Hf O O O Hf O Hf O Hf Hf O Hf O O O O O Hf Hf O Hf Hf O O O Hf O Hf Hf O O Hf O O O Hf O Hf Hf Mg Mg Po O O Po Mg O O O O O O Mg O O Po O O O O O Mg O O O Po Mg Po Po", "tags": "000011000110111111111010000111101010110101001101010011001110000000001100122111212212122122211111112122112221221221221211122211112212211221222111111111111111111111111111111111", "positions_angstrom": [[4.75, 7.036, 8.675], [2.42, 5.132, 5.929], [0.911, 1.338, 6.194], [9.968, 1.146, 5.425], [9.665, 0.855, 9.959], [7.238, 5.559, 9.323], [4.015, 5.354, 6.306], [6.361, 6.863, 8.885], [9.177, 10.267, 5.858], [10.467, 7.809, 10.233], [4.185, 0.596, 12.145], [8.077, 5.046, 8.027], [4.747, 9.12, 13.763], [4.036, 1.761, 11.052], [6.058, 4.619, 9.974], [2.436, 10.309, 15.877], [2.948, 4.966, 10.352], [2.254, 4.053, 13.402], [4.548, 1.182, 9.601], [1.335, 6.222, 8.795], [1.672, 4.763, 9.38], [4.184, 5.686, 7.915], [4.402, 0.152, 13.688], [8.884, 2.545, 8.14], [4.571, 6.675, 5.518], [6.017, 2.934, 6.282], [1.333, 4.062, 6.522], [8.302, 1.328, 10.766], [2.953, 0.475, 14.483], [5.847, 2.94, 16.517], [0.882, 9.412, 12.276], [9.097, 10.41, 7.498], [8.466, 4.431, 11.661], [2.568, 8.235, 5.538], [4.966, 2.991, 11.643], [8.727, 3.839, 7.166], [8.978, 4.197, 17.493], [7.082, 1.047, 9.748], [7.56, 3.459, 6.077], [2.999, 4.582, 14.795], [10.188, 4.301, 6.529], [2.698, 6.181, 14.945], [1.618, 2.688, 5.688], [0.97, 7.788, 8.89], [2.702, 3.702, 16.125], [1.261, 8.345, 11.136], [4.386, 8.223, 7.614], [0.855, 0.041, 16.131], [6.209, 0.022, 7.533], [8.435, 2.915, 11.04], [0.701, 8.116, 7.356], [10.209, 9.089, 5.337], [0.551, 4.128, 10.384], [3.438, 6.294, 11.144], [6.171, 10.5, 5.903], [0.667, 1.459, 7.793], [8.361, 5.591, 10.509], [4.624, 5.676, 12.069], [4.13, 7.308, 10.106], [5.818, 1.536, 5.442], [7.659, 10.104, 5.328], [1.819, 3.884, 8.044], [4.148, 8.184, 5.992], [5.887, 1.155, 8.643], [1.2, 8.951, 6.052], [4.926, 4.071, 5.889], [9.696, 1.158, 8.384], [5.078, 9.391, 5.402], [7.128, 5.158, 15.599], [5.606, 4.463, 11.531], [1.77, 10.483, 6.063], [5.759, 2.565, 7.852], [4.054, 7.571, 21.096], [4.307, 2.377, 24.248], [0.307, 9.381, 22.66], [2.49, 2.263, 10.983], [4.153, 4.134, 20.737], [5.096, 9.176, 20.456], [6.973, 7.627, 23.145], [1.011, 7.617, 20.756], [4.309, 5.876, 24.247], [3.164, 0.628, 24.67], [6.681, 4.157, 20.996], [5.606, 7.626, 24.618], [6.757, 2.356, 19.101], [0.309, 5.879, 22.659], [5.557, 9.38, 22.661], [8.288, 0.505, 12.144], [0.354, 4.127, 24.614], [8.083, 2.377, 22.856], [8.085, 5.877, 22.854], [0.053, 5.702, 20.586], [8.494, 2.222, 15.243], [9.058, 9.049, 19.304], [9.218, 2.277, 19.012], [5.104, 6.019, 20.43], [6.614, 5.516, 18.68], [3.545, 5.855, 18.949], [8.413, 4.127, 24.667], [7.455, 7.639, 18.982], [5.554, 2.378, 22.661], [3.165, 7.628, 24.669], [1.47, 4.08, 21.046], [8.969, 6.18, 19.444], [0.304, 2.376, 22.657], [9.558, 2.376, 24.244], [3.162, 4.128, 24.672], [0.915, 10.054, 18.788], [5.604, 4.126, 24.617], [9.561, 9.376, 24.248], [3.445, 9.193, 19.026], [9.558, 5.876, 24.245], [0.357, 0.628, 24.617], [7.889, 0.593, 19.396], [1.722, 4.127, 23.144], [2.835, 9.378, 22.857], [2.657, 4.088, 19.337], [5.557, 5.877, 22.66], [8.686, 8.245, 13.034], [6.809, 7.62, 20.966], [1.493, 0.617, 21.006], [8.415, 0.629, 24.672], [4.309, 9.378, 24.246], [6.972, 0.627, 23.146], [9.414, 4.007, 20.815], [0.119, 9.53, 20.559], [7.965, 4.068, 19.358], [10.192, 5.969, 15.577], [2.832, 2.378, 22.859], [2.836, 5.876, 22.858], [5.319, 2.399, 20.522], [5.605, 0.629, 24.619], [1.721, 0.627, 23.142], [2.717, 0.661, 19.138], [4.658, 4.544, 14.641], [8.084, 9.378, 22.864], [1.724, 7.627, 23.143], [6.539, 9.659, 18.853], [8.415, 7.624, 24.671], [0.356, 7.629, 24.616], [6.971, 4.127, 23.143], [6.69, 0.659, 21.051], [10.14, 9.262, 17.309], [0.104, 2.316, 20.563], [1.284, 7.281, 15.699], [2.286, 7.46, 19.097], [5.438, 5.35, 16.694], [10.064, 8.563, 15.265], [9.718, 4.506, 12.664], [6.579, 2.923, 14.656], [3.995, 2.342, 16.745], [0.812, 7.62, 17.615], [5.477, 1.132, 14.47], [2.861, 8.725, 15.96], [8.474, 7.668, 17.106], [2.015, 8.788, 9.704], [2.221, 7.159, 11.821], [4.546, 8.609, 17.445], [0.988, 5.292, 18.888], [1.401, 2.363, 19.007], [9.658, 9.895, 13.377], [9.392, 0.634, 20.847], [3.267, 0.568, 17.083], [5.418, 7.59, 18.94], [5.346, 7.334, 16.126], [3.924, 2.499, 18.786], [10.078, 5.923, 17.602], [4.198, 0.62, 20.538], [8.848, 0.445, 17.385], [6.986, 4.555, 12.43], [0.936, 3.138, 12.145], [4.051, 7.639, 14.662], [9.733, 2.342, 16.887], [8.544, 6.988, 15.061]]}, "structure_after_r2SCAN": {"cell_angstrom": [10.5, 10.5, 30.0], "elements": "Si O Si O O Si Si O Si O O O O Si O Si O O O O Si O Si O O Si Si Si O O O O Si O O Si O O O Si O O O Si O Si O O O O O O O Si Si O O O O O O O Si Si Si O Si O O Si O O O Hf O O O Hf Hf O Hf O O O O O O O O O O Hf O O O Hf O O O Hf O O O O O Hf O O O Hf O Hf O Hf Hf O Hf O O O O O Hf Hf O Hf Hf O O O Hf O Hf Hf O O Hf O O O Hf O Hf Hf Mg Mg Po O O Po Mg O O O O O O Mg O O Po O O O O O Mg O O O Po Mg Po Po", "tags": "000011000110111111111010000111101010110101001101010011001110000000001100122111212212122122211111112122112221221221221211122211112212211221222111111111111111111111111111111111", "positions_angstrom": [[4.75, 7.036, 8.675], [2.42, 5.132, 5.929], [0.911, 1.338, 6.194], [9.968, 1.146, 5.425], [9.672, 0.814, 9.951], [7.185, 5.52, 9.313], [4.015, 5.354, 6.306], [6.361, 6.863, 8.885], [9.177, 10.267, 5.858], [10.409, 7.722, 10.175], [4.298, 0.421, 12.007], [8.077, 5.046, 8.027], [4.79, 8.688, 13.396], [3.977, 1.58, 10.955], [5.956, 4.627, 9.958], [2.418, 9.53, 15.423], [2.927, 4.906, 10.375], [2.191, 3.359, 13.341], [4.5, 1.081, 9.493], [1.397, 6.229, 8.8], [1.661, 4.754, 9.379], [4.184, 5.686, 7.915], [4.382, -0.293, 13.468], [8.884, 2.545, 8.14], [4.571, 6.675, 5.518], [6.017, 2.934, 6.282], [1.333, 4.062, 6.522], [8.298, 1.18, 10.796], [2.856, -0.119, 14.102], [5.992, 2.4, 16.319], [0.597, 9.273, 12.29], [9.097, 10.41, 7.498], [8.345, 4.31, 11.656], [2.568, 8.235, 5.538], [4.76, 2.927, 11.466], [8.727, 3.839, 7.166], [9.137, 3.285, 17.098], [7.056, 1.077, 9.766], [7.56, 3.459, 6.077], [3.183, 3.807, 14.612], [10.188, 4.301, 6.529], [3.004, 5.406, 14.774], [1.618, 2.688, 5.688], [0.97, 7.788, 8.89], [2.968, 2.923, 15.96], [1.137, 8.283, 11.16], [4.386, 8.223, 7.614], [0.845, -0.742, 15.75], [6.209, 0.022, 7.533], [8.511, 2.766, 11.14], [0.701, 8.116, 7.356], [10.209, 9.089, 5.337], [0.55, 4.072, 10.373], [3.384, 6.271, 11.128], [6.171, 10.5, 5.903], [0.667, 1.459, 7.793], [8.29, 5.46, 10.506], [4.542, 5.639, 12.107], [4.087, 7.276, 10.098], [5.818, 1.536, 5.442], [7.659, 10.104, 5.328], [1.819, 3.884, 8.044], [4.148, 8.184, 5.992], [5.887, 1.155, 8.643], [1.2, 8.951, 6.052], [4.926, 4.071, 5.889], [9.696, 1.158, 8.384], [5.078, 9.391, 5.402], [7.217, 4.441, 15.244], [5.462, 4.368, 11.498], [1.77, 10.483, 6.063], [5.759, 2.565, 7.852], [4.128, 6.589, 20.556], [4.379, 1.382, 23.785], [0.379, 8.386, 22.196], [2.369, 1.929, 10.87], [4.223, 3.162, 20.25], [5.206, 8.228, 20.033], [7.045, 6.632, 22.682], [1.133, 6.646, 20.308], [4.382, 4.881, 23.784], [3.236, -0.367, 24.207], [6.75, 3.207, 20.517], [5.678, 6.63, 24.154], [6.853, 1.362, 18.687], [0.381, 4.884, 22.196], [5.63, 8.385, 22.198], [8.259, 0.279, 12.105], [0.426, 3.132, 24.151], [8.155, 1.382, 22.393], [8.158, 4.882, 22.391], [0.184, 4.728, 20.126], [8.544, 1.456, 14.957], [9.124, 8.106, 18.87], [9.292, 1.288, 18.555], [5.213, 5.023, 19.977], [6.738, 4.566, 18.217], [3.718, 4.85, 18.42], [8.486, 3.132, 24.204], [7.601, 6.661, 18.529], [5.627, 1.383, 22.198], [3.238, 6.633, 24.206], [1.572, 3.088, 20.557], [9.077, 5.253, 19.047], [0.376, 1.381, 22.194], [9.631, 1.381, 23.781], [3.235, 3.133, 24.209], [0.998, 9.118, 18.357], [5.677, 3.131, 24.154], [9.634, 8.381, 23.785], [3.613, 8.278, 18.542], [9.63, 4.881, 23.782], [0.429, -0.367, 24.153], [7.982, -0.391, 18.938], [1.794, 3.132, 22.68], [2.908, 8.383, 22.394], [2.76, 3.109, 18.803], [5.63, 4.882, 22.197], [8.373, 7.809, 12.847], [6.874, 6.663, 20.488], [1.579, -0.36, 20.547], [8.488, -0.366, 24.209], [4.381, 8.382, 23.783], [7.044, -0.368, 22.683], [9.513, 3.034, 20.326], [0.214, 8.555, 20.116], [8.063, 3.078, 18.897], [10.46, 5.082, 15.204], [2.905, 1.383, 22.396], [2.908, 4.881, 22.394], [5.384, 1.42, 20.074], [5.678, -0.366, 24.156], [1.794, -0.368, 22.679], [2.816, -0.303, 18.707], [4.781, 3.687, 14.228], [8.156, 8.383, 22.4], [1.796, 6.632, 22.68], [6.564, 8.723, 18.314], [8.487, 6.63, 24.208], [0.428, 6.634, 24.152], [7.044, 3.132, 22.68], [6.758, -0.412, 20.569], [10.23, 8.318, 16.89], [0.2, 1.344, 20.111], [1.467, 6.462, 15.306], [2.508, 6.53, 18.665], [5.52, 4.774, 16.387], [10.206, 7.714, 14.81], [9.516, 4.517, 12.73], [6.653, 2.379, 14.441], [4.266, 1.396, 16.288], [0.955, 6.742, 17.215], [5.281, 0.658, 14.472], [2.807, 7.967, 15.318], [8.637, 6.681, 16.675], [1.938, 8.804, 9.772], [2.14, 7.095, 11.806], [4.958, 8.003, 17.075], [1.118, 4.349, 18.424], [1.477, 1.396, 18.517], [9.332, 9.369, 13.424], [9.479, -0.338, 20.388], [3.338, -0.346, 16.644], [5.548, 6.584, 18.402], [5.535, 6.713, 15.673], [4.043, 1.478, 18.362], [10.203, 5.038, 17.183], [4.269, -0.355, 20.144], [8.904, -0.511, 16.903], [6.847, 4.347, 12.364], [0.888, 2.803, 11.944], [4.233, 7.047, 14.225], [9.855, 1.411, 16.501], [8.82, 6.014, 14.561]]}, "run_times": ["melt and quench of 2 cells with the learned potential PET-MAD, 64 runs (174 atoms): 2,159 to 5,844 s each on 4 vCPUs (AMD EPYC, Intel Xeon).", "r²SCAN relaxation, 128 runs (174 atoms): 508 to 2,954 s each on 16 vCPUs (AMD EPYC, Intel Xeon).", "HSE06 single point, 4 runs (174 atoms): 959 to 1,443 s each on 16 vCPUs (AMD EPYC)."]}